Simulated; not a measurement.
{"formula": "TlGaTe2", "space_group": "I4/mcm", "property": "sound and Debye temperature", "units": {"Debye temperature": "K", "longitudinal speed of sound": "km/s", "transverse speed of sound": "km/s"}, "notes": ["The starting structure is a measured one from the Crystallography Open Database, with 8 atoms in the primitive cell.", "A method without structure_from relaxed the crystal itself. Its time sums all of its runs on this crystal, with any search of magnetic orders. A method with structure_from starts from that ground state, whose runs its time leaves out, and so does one with relaxed_again_from, which then relaxes the crystal by its own method. Runs on elements and free atoms, which many crystals share, are mostly left out too. Machines differ, so like runs' times can differ severalfold. K-points are counted before symmetry."], "calculated": {"the local density approximation": [{"method": "LDA, from the elastic constants", "program": "our DFT code", "structure_from": "LDA", "calculation": "Christoffel's equation for sound", "values": {"longitudinal speed of sound": 2.74, "transverse speed of sound": 1.55, "Debye temperature": 167}, "vCPU_hours": 0.6, "longest_run": "Our DFT code, LDA relaxation in a fixed cell for the elastic constants (8 atoms, 10×10×10 k-mesh, 6 steps): 43 s on 16 vCPUs (AMD EPYC)"}], "GGAs": [{"method": "AM05, from the elastic constants", "program": "VASP 6.6.1", "structure_from": "AM05", "calculation": "Christoffel's equation for sound", "values": {"longitudinal speed of sound": 2.42, "transverse speed of sound": 1.4, "Debye temperature": 146}}, {"method": "PBE, from the elastic constants", "program": "our DFT code", "structure_from": "PBE", "calculation": "Christoffel's equation for sound", "values": {"longitudinal speed of sound": 2.31, "transverse speed of sound": 1.3, "Debye temperature": 133}, "vCPU_hours": 0.15, "longest_run": "Our DFT code, PBE relaxation in a fixed cell for the elastic constants (8 atoms, 192 k-points, 4 steps): 17 s on 4 vCPUs (AMD EPYC)"}, {"method": "PBEsol, from the elastic constants", "program": "our DFT code", "structure_from": "PBEsol", "calculation": "Christoffel's equation for sound", "values": {"longitudinal speed of sound": 2.61, "transverse speed of sound": 1.49, "Debye temperature": 158}, "vCPU_hours": 0.64, "longest_run": "Our DFT code, PBEsol relaxation in a fixed cell for the elastic constants (8 atoms, 10×10×10 k-mesh, 6 steps): 42 s on 16 vCPUs (AMD EPYC)"}], "GGAs with dispersion forces": [{"method": "BEEF-vdW, from the elastic constants", "program": "VASP 6.6.1", "structure_from": "BEEF-vdW", "calculation": "Christoffel's equation for sound", "values": {"longitudinal speed of sound": 2.35, "transverse speed of sound": 1.34, "Debye temperature": 135}}, {"method": "optB86b-vdW, from the elastic constants", "program": "VASP 6.6.1", "structure_from": "optB86b-vdW", "calculation": "Christoffel's equation for sound", "values": {"longitudinal speed of sound": 2.59, "transverse speed of sound": 1.48, "Debye temperature": 156}}, {"method": "optB88-vdW, from the elastic constants", "program": "VASP 6.6.1", "structure_from": "optB88-vdW", "calculation": "Christoffel's equation for sound", "values": {"longitudinal speed of sound": 2.54, "transverse speed of sound": 1.43, "Debye temperature": 148}}, {"method": "PBE+D3, from the elastic constants", "program": "our DFT code", "structure_from": "PBE+D3", "calculation": "Christoffel's equation for sound", "values": {"longitudinal speed of sound": 2.62, "transverse speed of sound": 1.51, "Debye temperature": 160}, "vCPU_hours": 0.85, "longest_run": "Our DFT code, PBE+D3 relaxation in a fixed cell for the elastic constants (8 atoms, 10×10×10 k-mesh, 5 steps): 75 s on 16 vCPUs (Intel Xeon)"}, {"method": "rev-vdW-DF2, from the elastic constants", "program": "VASP 6.6.1", "structure_from": "rev-vdW-DF2", "calculation": "Christoffel's equation for sound", "values": {"longitudinal speed of sound": 2.56, "transverse speed of sound": 1.46, "Debye temperature": 153}}, {"method": "revPBE+D3, from the elastic constants", "program": "our DFT code", "structure_from": "revPBE+D3", "calculation": "Christoffel's equation for sound", "values": {"longitudinal speed of sound": 2.69, "transverse speed of sound": 1.58, "Debye temperature": 168}, "vCPU_hours": 0.99, "longest_run": "Our DFT code, revPBE+D3 relaxation in a fixed cell for the elastic constants (8 atoms, 10×10×10 k-mesh, 5 steps): 1.9 min on 16 vCPUs (Intel Xeon)"}, {"method": "rVV10, from the elastic constants", "program": "VASP 6.6.1", "structure_from": "rVV10", "calculation": "Christoffel's equation for sound", "values": {"longitudinal speed of sound": 2.59, "transverse speed of sound": 1.42, "Debye temperature": 147}}, {"method": "vdW-DF-cx, from the elastic constants", "program": "VASP 6.6.1", "structure_from": "vdW-DF-cx", "calculation": "Christoffel's equation for sound", "values": {"longitudinal speed of sound": 2.67, "transverse speed of sound": 1.54, "Debye temperature": 163}}, {"method": "vdW-DF2, from the elastic constants", "program": "VASP 6.6.1", "structure_from": "vdW-DF2", "calculation": "Christoffel's equation for sound", "values": {"longitudinal speed of sound": 2.33, "transverse speed of sound": 1.26, "Debye temperature": 124}}, {"method": "vdW-DF3-opt2, from the elastic constants", "program": "VASP 6.6.1", "structure_from": "vdW-DF3-opt2", "calculation": "Christoffel's equation for sound", "values": {"longitudinal speed of sound": 2.6, "transverse speed of sound": 1.49, "Debye temperature": 156}}], "meta-GGAs": [{"method": "OFR2, from the elastic constants", "program": "VASP 6.6.1", "structure_from": "OFR2", "calculation": "Christoffel's equation for sound", "values": {"longitudinal speed of sound": 2.63, "transverse speed of sound": 1.47, "Debye temperature": 155}}, {"method": "revTPSS, from the elastic constants", "program": "VASP 6.6.1", "structure_from": "revTPSS", "calculation": "Christoffel's equation for sound", "values": {"longitudinal speed of sound": 2.61, "transverse speed of sound": 1.55, "Debye temperature": 163}}, {"method": "r²SCAN+D3, from the elastic constants", "program": "our DFT code", "structure_from": "r²SCAN+D3", "calculation": "Christoffel's equation for sound", "values": {"longitudinal speed of sound": 2.64, "transverse speed of sound": 1.52, "Debye temperature": 159}, "vCPU_hours": 0.28, "longest_run": "Our DFT code, r²SCAN+D3 relaxation in a fixed cell for the elastic constants (8 atoms, 6×6×6 k-mesh, 1 step): 20 s on 16 vCPUs (Intel Xeon)"}, {"method": "r²SCAN+D4, from the elastic constants", "program": "our DFT code", "structure_from": "r²SCAN+D4", "calculation": "Christoffel's equation for sound", "values": {"longitudinal speed of sound": 2.6, "transverse speed of sound": 1.5, "Debye temperature": 156}, "vCPU_hours": 0.3, "longest_run": "Our DFT code, r²SCAN+D4 relaxation in a fixed cell for the elastic constants (8 atoms, 6×6×6 k-mesh, 4 steps): 23 s on 16 vCPUs (Intel Xeon)"}, {"method": "r²SCAN+rVV10, from the elastic constants", "program": "our DFT code", "structure_from": "r²SCAN+rVV10", "calculation": "Christoffel's equation for sound", "values": {"longitudinal speed of sound": 2.69, "transverse speed of sound": 1.54, "Debye temperature": 161}, "vCPU_hours": 0.57, "longest_run": "Our DFT code, r²SCAN+rVV10 relaxation in a fixed cell for the elastic constants (8 atoms, 6×6×6 k-mesh, 3 steps): 59 s on 16 vCPUs (Intel Xeon)"}, {"method": "r²SCAN, from the elastic constants", "program": "our DFT code", "structure_from": "r²SCAN", "calculation": "Christoffel's equation for sound", "values": {"longitudinal speed of sound": 2.53, "transverse speed of sound": 1.44, "Debye temperature": 149}, "vCPU_hours": 0.3, "longest_run": "Our DFT code, r²SCAN relaxation in a fixed cell for the elastic constants (8 atoms, 192 k-points, 4 steps): 34 s on 16 vCPUs (AMD EPYC)"}, {"method": "r²SCAN, from the elastic constants", "program": "VASP 6.6.1", "structure_from": "r²SCAN", "calculation": "Christoffel's equation for sound", "values": {"longitudinal speed of sound": 2.51, "transverse speed of sound": 1.42, "Debye temperature": 147}}, {"method": "SCAN, from the elastic constants", "program": "VASP 6.6.1", "structure_from": "SCAN", "calculation": "Christoffel's equation for sound", "values": {"longitudinal speed of sound": 2.53, "transverse speed of sound": 1.42, "Debye temperature": 147}}], "hybrid functionals": [{"method": "HSE06, from the polycrystal's moduli", "program": "our DFT code", "structure_from": "HSE06", "calculation": "small strains in HSE06", "notes": ["Our DFT code strained the relaxed crystal in HSE06. Its stresses are corrected for a coarse k-mesh by runs of r²SCAN."], "values": {"Debye temperature": 144}, "vCPU_hours": 0.75, "longest_run": "Our DFT code, r²SCAN relaxation in a fixed cell for the elastic constants (8 atoms, 192 k-points, 4 steps): 1.9 min on 4 vCPUs (AMD EPYC 7R43)"}, {"method": "HSEsol, from the polycrystal's moduli", "program": "our DFT code", "structure_from": "HSEsol", "calculation": "small strains in a hybrid", "notes": ["Our DFT code strained the relaxed crystal in HSEsol. Its stresses are corrected for a coarse k-mesh by runs of r²SCAN."], "values": {"Debye temperature": 161}, "vCPU_hours": 2.7, "longest_run": "Our DFT code, HSEsol relaxation in a fixed cell for the elastic constants (8 atoms, 45 k-points, 3 steps): 2.6 min on 16 vCPUs (AMD EPYC)"}, {"method": "PBE0, from the polycrystal's moduli", "program": "our DFT code", "structure_from": "PBE0", "calculation": "small strains in a hybrid", "notes": ["Our DFT code strained the relaxed crystal in PBE0. Its stresses are corrected for a coarse k-mesh by runs of r²SCAN."], "values": {"Debye temperature": 146}, "vCPU_hours": 0.88, "longest_run": "Our DFT code, PBE0 relaxation in a fixed cell for the elastic constants (8 atoms, 45 k-points, 3 steps): 51 s on 16 vCPUs (AMD EPYC)"}, {"method": "r²SCAN0, from the polycrystal's moduli", "program": "our DFT code", "structure_from": "r²SCAN0", "calculation": "small strains in a hybrid", "notes": ["Our DFT code strained the relaxed crystal in r²SCAN0. Its stresses are corrected for a coarse k-mesh by runs of r²SCAN."], "values": {"Debye temperature": 154}, "vCPU_hours": 0.65, "longest_run": "Our DFT code, r²SCAN relaxation in a fixed cell for the elastic constants (8 atoms, 192 k-points, 4 steps): 23 s on 16 vCPUs (Intel Xeon)"}, {"method": "r²SCANh, from the polycrystal's moduli", "program": "our DFT code", "structure_from": "r²SCANh", "calculation": "small strains in a hybrid", "notes": ["Our DFT code strained the relaxed crystal in r²SCANh. Its stresses are corrected for a coarse k-mesh by runs of r²SCAN."], "values": {"Debye temperature": 152}, "vCPU_hours": 0.87, "longest_run": "Our DFT code, r²SCANh relaxation in a fixed cell for the elastic constants (8 atoms, 45 k-points, 1 step): 43 s on 16 vCPUs (AMD EPYC)"}]}, "without_a_value": [{"methods": ["small strains in HSE06, on HSE06+D3 in our DFT code"], "why": "It ran, and gave no value of this that we count. Its report says: There are no elastic constants in HSE06+D3. No k-mesh that a hybrid can take was found to suit all the strained cells."}, {"methods": ["small strains in a hybrid, on B3LYP in our DFT code"], "why": "It ran, and gave no value of this that we count. Its report says: There are no elastic constants in B3LYP. The strained cells are first relaxed in r²SCAN, from the hybrid's structure. There a strain of about 1% moves atoms by up to 0.45 Å, too far for the stresses to be taken as linear in it, and one cell gains 5 meV per atom by that. So in that functional, and at that lattice, the crystal is very soft along that motion, or unstable."}, {"methods": ["Christoffel's equation for sound, on RPBE in our DFT code"], "why": "It ran, and gave no value of this that we count. Its report says: Stiffness: a strain of about 1% moves atoms by up to 0.21 Å, too far for the stresses to be taken as linear in it, so there are no reliable elastic constants."}, {"methods": ["Christoffel's equation for sound, on BLYP in our DFT code"], "why": "It ran, and gave no value of this that we count. Its report says: Stiffness: a strain of about 1% moves atoms by up to 0.37 Å, too far for the stresses to be taken as linear in it, so there are no reliable elastic constants."}, {"methods": ["Christoffel's equation for sound, on LAK in VASP"], "why": "It ran, and gave no value of this that we count. Its report says: Stiffness: a strain of about 1% moves atoms by up to 0.18 Å, too far for the stresses to be taken as linear in it, so there are no reliable elastic constants."}, {"methods": ["Christoffel's equation for sound, on MS2 in VASP"], "why": "It ran, and gave no value of this that we count. Its report says: Sound, from the elastic constants by VASP's MS2: not settled. Two cells with opposite strains lie on average 0.05 meV per atom lower than they would if their stress were linear in the strain, so the stresses give no reliable elastic constants. That happens where the atoms are about to shift off their places, and any strain of that kind tips them."}]}